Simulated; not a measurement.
{"formula": "Cu2(OH)3Cl", "space_group": "P2_1/m", "property": "phonon spectrum", "method": {"name": "harmonic phonons by finite displacements in r²SCAN+rVV10", "program": "The DFT code for the forces and phonopy 4.13 for the interpolation, with our own scripts for the force constants and sums", "known_error": "In our tests of r²SCAN on magnetic insulators, mostly with a U, the highest optical frequency at Γ, without any longitudinal shift, was typically 1% from the measured one and at worst 35% (17 crystals), and the entropy, which lacks the spins' part, up to 22% too low (4)."}, "notes": ["The force constants are from frozen waves at 8 distinct wavevectors, on a superlattice that is at least 11 Å across.", "The LO–TO splitting is from Born charges and ε∞ found by perturbation theory with PBEsol+U, on the crystal as relaxed in PBEsol+U, with a U of 7 eV on Cu, so the longitudinal modes and the highest frequency are less sure than the rest.", "The optical frequencies at Γ are without the shift of the longitudinal modes.", "The sums over the modes are given whether or not the crystal survives to each temperature, and leave out anharmonicity, thermal expansion and the spins' part.", "An instability between the calculated wavevectors could be missed, as could a weak one to a uniform strain.", "The Debye temperature is that of a Debye spectrum with the same mean frequency, and can lie far from the usual one, which rests on the sound waves.", "The dispersion's lines are in the reciprocal axes of the conventional cell, and run from Γ up to the wave that doubles the primitive cell. A point with * is interpolated, which is least sure for the lowest branches, and can make a real mode imaginary. At ζ = 0 the longitudinal modes have their shift for that direction.", "Wavevectors q are in the reciprocal axes of the conventional cell.", "The remaining notes are on the crystal's structure and ground state.", "Without a U, the gap in r²SCAN+rVV10 of a compound with moments on an open d shell can be several times too narrow.", "r²SCAN+rVV10 can choose the wrong magnetic order, or give one to a crystal that really has none."], "caution": "Some of these results are doubtful; see the notes after them.", "structure": {"cell": {"a": 5.674, "b": 6.053, "c": 5.606, "beta": 93.36}, "sites": [["Cu", "2a", 0, 0, 0], ["Cu", "2e", 0.0134, 0.25, 0.4974], ["O", "2e", 0.8264, 0.25, 0.8759], ["O", "4f", 0.1428, 0.5056, 0.6843], ["H", "2e", 0.6671, 0.25, 0.9309], ["H", "4f", 0.3132, 0.5314, 0.6999], ["Cl", "2e", 0.3765, 0.25, 0.2103]], "relaxed_in": "r²SCAN+rVV10", "starting_structure": "a calculated one from the Materials Project"}, "values": {"has_imaginary_modes": false, "highest_frequency_cm-1": 3645, "optical_frequencies_at_gamma_cm-1": [90, 95, 96, 114, 114, 125, 126, 137, 162, 163, 170, 181, 204, 219, 248, 253, 287, 317, 327, 343, 346, 412, 413, 435, 438, 448, 449, 473, 477, 494, 511, 514, 534, 720, 741, 813, 821, 836, 837, 877, 894, 907, 920, 926, 935, 3485, 3487, 3501, 3506, 3612, 3614], "highest_longitudinal_frequency_at_gamma_cm-1": 3645, "frequencies_at_zone_boundary_cm-1": {"q = (1/2, 0, 0)": [40, 43, 88, 94, 96, 106, 109, 109, 115, 118, 133, 167, 173, 180, 198, 202, 207, 252, 253, 287, 322, 323, 346, 346, 414, 415, 434, 445, 447, 451, 475, 476, 498, 512, 515, 535, 729, 730, 813, 823, 827, 843, 881, 886, 892, 931, 934, 955, 3484, 3486, 3506, 3535, 3613, 3638], "q = (1/2, 0, 1/2)": [55, 71, 86, 87, 102, 107, 109, 112, 114, 126, 129, 137, 156, 164, 172, 179, 227, 253, 263, 300, 322, 328, 342, 361, 417, 426, 427, 429, 443, 457, 481, 492, 493, 504, 511, 536, 733, 757, 816, 821, 825, 833, 887, 894, 904, 920, 927, 956, 3484, 3486, 3509, 3515, 3612, 3621], "q = (0, 0, 1/2)": [61, 62, 79, 85, 97, 104, 106, 112, 121, 133, 143, 146, 162, 163, 164, 167, 228, 245, 264, 300, 319, 323, 343, 362, 417, 424, 426, 428, 438, 463, 479, 492, 494, 505, 516, 535, 721, 770, 810, 816, 833, 840, 887, 897, 915, 917, 919, 936, 3484, 3487, 3503, 3506, 3612, 3614], "q = (1/2, 1/2, 1/2)": [64, 64, 97, 97, 104, 104, 111, 111, 131, 131, 133, 133, 164, 164, 177, 177, 205, 205, 286, 286, 347, 347, 365, 365, 413, 413, 428, 428, 460, 460, 460, 460, 499, 499, 528, 528, 732, 732, 825, 825, 853, 853, 880, 880, 914, 914, 940, 940, 3488, 3488, 3506, 3506, 3615, 3615], "q = (0, 1/2, 0)": [66, 66, 83, 83, 91, 91, 121, 121, 132, 132, 146, 146, 160, 160, 191, 191, 209, 209, 277, 277, 337, 337, 361, 361, 424, 424, 430, 430, 456, 456, 457, 457, 497, 497, 531, 531, 724, 724, 835, 835, 867, 867, 885, 885, 909, 909, 919, 919, 3490, 3490, 3502, 3502, 3613, 3613], "q = (1/2, 1/2, 0)": [70, 70, 85, 85, 101, 101, 116, 116, 121, 121, 140, 140, 176, 176, 187, 187, 207, 207, 283, 283, 336, 336, 360, 360, 425, 425, 429, 429, 454, 454, 458, 458, 500, 500, 530, 530, 726, 726, 837, 837, 853, 853, 883, 883, 914, 914, 930, 930, 3487, 3487, 3509, 3509, 3617, 3617], "q = (0, 1/2, 1/2)": [84, 84, 92, 92, 98, 98, 118, 118, 123, 123, 136, 136, 162, 162, 177, 177, 209, 209, 280, 280, 342, 342, 364, 364, 413, 413, 428, 428, 455, 455, 463, 463, 501, 501, 530, 530, 732, 732, 827, 827, 860, 860, 878, 878, 909, 909, 932, 932, 3489, 3489, 3502, 3502, 3613, 3613]}, "dispersion_cm-1": {"(ζ, 0, 0)": {"ζ = 0": [0, 0, 0, 90, 95, 96, 114, 114, 125, 126, 137, 163, 170, 181, 203, 211, 229, 248, 253, 287, 317, 327, 343, 346, 412, 413, 435, 443, 448, 449, 473, 477, 495, 514, 517, 534, 720, 741, 813, 821, 836, 837, 877, 895, 907, 920, 933, 935, 3485, 3487, 3507, 3536, 3614, 3645], "ζ = 1/4*": [28, 31, 59, 88, 98, 102, 109, 112, 121, 123, 135, 165, 171, 180, 203, 204, 219, 251, 253, 287, 319, 326, 344, 346, 413, 414, 435, 443, 448, 450, 474, 476, 496, 513, 516, 534, 723, 737, 816, 817, 832, 841, 878, 891, 898, 927, 931, 949, 3485, 3486, 3506, 3536, 3613, 3641], "ζ = 1/2": [40, 43, 88, 94, 96, 106, 109, 109, 115, 118, 133, 167, 173, 180, 198, 202, 207, 252, 253, 287, 322, 323, 346, 346, 414, 415, 434, 445, 447, 451, 475, 476, 498, 512, 515, 535, 729, 730, 813, 823, 827, 843, 881, 886, 892, 931, 934, 955, 3484, 3486, 3506, 3535, 3613, 3638]}, "(0, ζ, 0)": {"ζ = 0": [0, 0, 0, 90, 96, 101, 114, 114, 125, 131, 150, 162, 163, 170, 181, 204, 219, 248, 253, 287, 317, 327, 344, 346, 412, 413, 438, 448, 449, 454, 473, 477, 495, 511, 514, 546, 720, 741, 813, 836, 837, 857, 877, 894, 909, 920, 926, 935, 3487, 3493, 3501, 3507, 3612, 3614], "ζ = 1/4*": [33, 41, 78, 89, 93, 96, 106, 114, 128, 143, 148, 155, 161, 161, 185, 188, 209, 243, 259, 288, 326, 331, 346, 358, 416, 418, 437, 443, 445, 455, 465, 475, 495, 503, 520, 542, 720, 734, 822, 838, 849, 864, 875, 892, 913, 917, 921, 926, 3488, 3493, 3501, 3505, 3612, 3614], "ζ = 1/2": [66, 66, 83, 83, 91, 91, 121, 121, 132, 132, 146, 146, 160, 160, 191, 191, 209, 209, 277, 277, 337, 337, 361, 361, 424, 424, 430, 430, 456, 456, 457, 457, 497, 497, 531, 531, 724, 724, 835, 835, 867, 867, 885, 885, 909, 909, 919, 919, 3490, 3490, 3502, 3502, 3613, 3613]}, "(0, 0, ζ)": {"ζ = 0": [0, 0, 0, 95, 96, 97, 114, 125, 126, 133, 137, 163, 163, 170, 181, 206, 221, 248, 253, 287, 320, 327, 343, 346, 412, 413, 435, 439, 448, 470, 473, 477, 495, 514, 517, 534, 720, 769, 813, 821, 836, 837, 877, 901, 907, 920, 927, 935, 3485, 3487, 3504, 3507, 3613, 3614], "ζ = 1/4*": [30, 43, 66, 88, 96, 102, 111, 113, 122, 125, 140, 162, 162, 165, 172, 196, 217, 248, 259, 294, 321, 328, 345, 347, 413, 420, 432, 435, 444, 466, 477, 481, 495, 511, 517, 534, 721, 769, 811, 821, 829, 842, 881, 900, 910, 920, 922, 936, 3485, 3487, 3504, 3507, 3613, 3614], "ζ = 1/2": [61, 62, 79, 85, 97, 104, 106, 112, 121, 133, 143, 146, 162, 163, 164, 167, 228, 245, 264, 300, 319, 323, 343, 362, 417, 424, 426, 428, 438, 463, 479, 492, 494, 505, 516, 535, 721, 770, 810, 816, 833, 840, 887, 897, 915, 917, 919, 936, 3484, 3487, 3503, 3506, 3612, 3614]}}, "density_of_states": {"bin_width_cm-1": 200, "percent_of_modes": [30, 15, 22, 4, 19, 0, 0, 0, 0, 0, 0, 0, 0, 0, 0, 0, 0, 7, 4]}, "mean_frequency_cm-1": 767, "mean_frequency_by_element_cm-1": {"Cu": 197, "O": 468, "H": 1658, "Cl": 133}, "debye_temperature_of_the_mean_frequency_K": 1471, "widest_gap_cm-1": 2527, "branch_groups": [{"branches": 24, "range_cm-1": [0, 369], "kinetic_energy_percent": {"Cu": 42, "O": 30, "Cl": 25}}, {"branches": 12, "range_cm-1": [411, 546], "kinetic_energy_percent": {"O": 78, "Cu": 15}}, {"branches": 2, "range_cm-1": [720, 770], "kinetic_energy_percent": {"H": 88, "O": 11}}, {"branches": 10, "range_cm-1": [810, 957], "kinetic_energy_percent": {"H": 92}}, {"branches": 2, "range_cm-1": [3484, 3493], "kinetic_energy_percent": {"H": 94}}, {"branches": 2, "range_cm-1": [3501, 3539], "kinetic_energy_percent": {"H": 94}}, {"branches": 2, "range_cm-1": [3611, 3645], "kinetic_energy_percent": {"H": 94}}], "zero_point_energy_meV_per_atom": 142.7, "vibrational_free_energy_meV_per_atom": {"50 K": 142, "100 K": 141, "200 K": 132, "298 K": 117, "600 K": 42, "1000 K": -105}, "vibrational_entropy_J_per_K_mol_atoms": {"50 K": 1.5, "100 K": 5.0, "200 K": 11.7, "298 K": 17.2, "600 K": 29.7, "1000 K": 40.4}, "isochoric_heat_capacity_J_per_K_mol_atoms": {"50 K": 3.2, "100 K": 7.1, "200 K": 12.3, "298 K": 15.6, "600 K": 19.9, "1000 K": 21.7}, "isochoric_specific_heat_at_298_K_J_per_g_K": 0.655, "mean_on_site_force_constant_N_per_m": {"Cu": 218, "O": 409, "H": 260, "Cl": 43}, "rms_displacement_along_one_axis_at_298_K_Å": {"Cu": 0.1, "O": 0.101, "H": 0.166, "Cl": 0.131}, "rms_displacement_along_one_axis_at_0_K_Å": {"Cu": 0.045, "O": 0.059, "H": 0.135, "Cl": 0.063}, "rms_displacement_by_axis_at_298_K_Å": {"Cu": {"a": 0.122, "b": 0.082, "c": 0.091}, "O": {"a": 0.111, "b": 0.091, "c": 0.1}, "H": {"a": 0.129, "b": 0.176, "c": 0.186}, "Cl": {"a": 0.107, "b": 0.129, "c": 0.152}}}, "ground_state": {"method": "r²SCAN+rVV10", "program": "dft", "energy_above_hull_meV_per_atom": 6, "magnetic_order": "antiferromagnetic"}, "notes_on_the_results": {"notes": ["The zone's boundary is listed only where a wave doubles the cell. The softest mode there has 73% of its kinetic energy on Cu and 21% on O, and moves the atoms mostly along c.", "The displacements are rough, since they rest on long waves that slide layers, chains or molecules past one another.", "The forces are those of its calculated antiferromagnetic order at 0 K.", "The remaining notes are on the crystal's structure and ground state.", "The crystal lies 6 meV per atom above another structure of this formula, one from the Materials Project in space group P2_1/c."]}, "run_times": {"this_property": ["r²SCAN+rVV10 single point, 142 runs (spin-polarised): from 14 s (36 atoms, 64 k-points) to 1.9 min (72 atoms, 32 k-points) on 16 vCPUs, summing to 97 min.", "PBEsol+U single point, 2 runs (36 atoms, 24 k-points, spin-polarised): 13 to 15 s each on 4 vCPUs (AMD EPYC).", "PBEsol+U search for the lowest filling of the orbitals (36 atoms, 8 k-points, spin-polarised, light settings): 29 s on 4 vCPUs (AMD EPYC).", "PBEsol+U relaxation, 2 runs (36 atoms, spin-polarised): 16 s (24 k-points, 8 steps) and 18 s (120 k-points, 2 steps) on 16 vCPUs (AMD EPYC).", "PBEsol+U single point with band energies, 2 runs (36 atoms, 120 k-points, spin-polarised): 59 s (bands at 43 k-points) and 63 s (bands at 85 k-points) on 16 vCPUs (Intel Xeon).", "PBEsol+U DFPT permittivity and Born charges with their ground state (36 atoms, 48 k-points, further k-points of its own for the field's response, spin-polarised): 38 s on 16 vCPUs (AMD EPYC).", "phonopy, phonon spectrum and thermal properties from given force constants (18 atoms): 7 s on 4 vCPUs (AMD EPYC).", "phonopy, phonon density of states from given force constants (18 atoms): 4 s on 4 vCPUs (AMD EPYC).", "phonopy, phonon dispersion from given force constants (18 atoms): 2 s on 4 vCPUs (AMD EPYC).", "Together these used 27 vCPU-hours."]}}